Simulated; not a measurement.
{"title": "Co-reactant's ligand exchange, on α-cristobalite SiO₂(101) with 4.9 single silanols per nm²: first Ge₂H₆ binds at O–H and loses GeH₃ as GeH₄; and in this step H₂O replaces the grafted group's H with OH, releasing H₂", "sort": "co-reactant's ligand exchange", "process": "Steps of this sort occur in a co-reactant's half-cycle of atomic layer deposition. These molecules and this surface are one of many combinations that were calculated for comparison, and need not be a working process.", "equation": "O–GeH₃* + H₂O → O–GeH₂(OH)* + H₂", "notation": "A star marks what is bound to the surface. The atoms before a grafted atom count the surface's hydrogens that its ligands have taken, and it may be bonded to more. GeH₃ is germyl.", "surface": "α-cristobalite SiO₂(101) with 4.9 single silanols per nm², carrying the product of O–H* + Ge₂H₆ → O–GeH₃* + GeH₄. Its Ge atom is bonded to one O of the face's own", "molecules": ["Ge₂H₆, digermane", "H₂O, water", "H₂, hydrogen"], "series": [{"series": "on α-cristobalite SiO₂(101) with 4.9 single silanols per nm²: first Ge₂H₆ binds at O–H and loses GeH₃ as GeH₄; and in this step HY replaces the grafted group's H with Y, releasing H₂", "what_changes": "the molecule HY", "here": "H₂O"}, {"series": "on α-cristobalite SiO₂(101) with 4.9 single silanols per nm²: first Ge₂H₆ binds at O–H and loses GeH₃ as GeH₄; and in this step H₂O replaces the grafted group's H with OH, releasing H₂, with or without a helper, whose own adsorption counts in energies from the gas", "what_changes": "the helping molecule", "here": "none"}], "method": {"slab": "The slab was cut from the bulk crystal, with two sheets of tetrahedra. Its lowest layers are held at the bulk's places, and their cut bonds are capped with H. Its top was annealed with the learned potential PET-MAD-S 1.6, and r²SCAN+rVV10 then chose among several forms. The cell has r²SCAN+rVV10's own lattice constants. For this record DFT relaxed all but the 40 held atoms of the slab's 115 (GeSi₃₂H₁₈O₆₄), in a periodic cell of 12.86 by 12.86 Å at 99° (1.63 nm²) that is 25 Å high. Any DFT that went into making the slab beforehand, as for its lattice constants, was done in our DFT code, another plane-wave PAW code.", "dft": "Plane-wave PAW DFT in VASP 6.6.1, with a cutoff of 500 eV, the Γ point alone, Gaussian smearing of 0.01 eV and a dipole correction. Each gas is one molecule in a box, at the same cutoff. The PAW datasets are VASP's Ge_d, H_GW, O_GW_new and Si, whose projectors are applied in real space on slabs. Structures were converged on r²SCAN+rVV10's own forces, to 0.03 eV/Å unless a doubt says otherwise, by our optimiser, in which a learned potential only chooses the next point. Each energy is then a single point from a fresh start, with its total moment held at a whole number. Where a closed shell on a slab had orbitals that polarise easily, or a narrow gap, a start with opposed moments was tried too, and a triplet if that won, if the gap was narrow or, in r²SCAN+rVV10, if one atom had filled and empty levels close together. A molecule with a small gap was tried at other total moments. Other methods began from r²SCAN+rVV10's moments, and on a slab kept an open shell's total. The lowest state is given, and that search can miss a lower one. The values in HSE06-D3(BJ), rev-vdW-DF2 and RPBE are such single points on r²SCAN+rVV10's structures, and not those methods' own minima or saddles. RPBE has no dispersion term, so can put a state that dispersion binds, as it does a large adsorbed molecule, far too high. Short launches in RPBE start each run, seed its spins, and print the charges of r²SCAN+rVV10's orbitals, which they then hold still. Their energies and forces, of which VASP can warn, aren't used.", "search": "Paths were searched with the potential PET-MAD (PET-MAD-S 1.6, learned from r²SCAN without spin), with D3(BJ) added. From 7 choices of reacting atoms it relaxed 201 poses with the bonds half made, tried to climb from 32 of them to saddles, and drove the bonds from 20 other starts, and found 52 paths, repeats included. The choices were of these sorts: at the grafted Ge, with the molecule's hydrogen going straight to the H; at the grafted Ge, with the molecule's proton passed on by an OH bonded to one Si. A second learned potential made 173 further searches for saddles and relaxed 200 poses of the adsorbed gas. 9 of the lowest paths were then tried in DFT. The record gives one that runs downhill from the gas if there is one, and otherwise the lowest, preferring those without side reactions. Each saddle has a negative curvature in DFT, and was followed down on both sides. A lower path, or another reaction altogether, may exist. Any barrier between the gas and the path's start wasn't searched for in DFT.", "clusters": "A value “on a cluster” is the slab's in HSE06-D3(BJ), plus the named method's less HSE06-D3(BJ)'s on H10GeO3Si, which is cut from each structure around the reacting atoms, with H on its 4 cut bonds. A gas is its own cluster. Those runs are PySCF's, all-electron and scalar-relativistic (X2C), with density fitting and no counterpoise correction. The functionals are in x2c-TZVPPall with added diffuse functions, and the VV10 and rVV10 terms are evaluated on densities that were converged without them. CCSD(T) is on restricted Hartree–Fock orbitals in x2c-TZVPPall, with a frozen core, and without the empty natural orbitals that MP2 and HSE06 hardly fill. MP2 adds those orbitals and the step to x2c-QZVPPall with diffuse functions, without extrapolating. Whatever the cluster leaves out, such as most of a molecule's binding by dispersion, stays the hybrid's. As a test of the cut, the change from r²SCAN+rVV10 to HSE06-D3(BJ) in the barrier differs by 0.00 eV between cluster and slab, or 0% of that value. In six other cases, ωB97M-V's values on a cluster lay a mean 0.07 eV (6%) from its values on the whole slab in our DFT code, mostly binding more, and 0.19 eV (25%) for one adsorption.", "zero_point_terms": "They are harmonic, from the vibrations of 11 atoms at and around the reacting bonds, with all the others held. Each is for r²SCAN+rVV10's own states, and needn't suit a method whose value is between others. DFT's are from central differences of 0.03 Å, which soften the turning of an X–H, so that a free H₂'s or HF's reads up to about 200i cm⁻¹. "}, "known_errors": ["This sort of step missed our check against measurements. Against 4 measured apparent activation energies, of silanes with silica's OH and of water with Al–CH₃, with zero-point terms added, r²SCAN+rVV10 was off by 0.27 eV on average (31% of their mean size), and too low in 2. On the same structures the error was 0.26 eV (30%) in HSE06-D3(BJ), 0.28 eV (33%) in rev-vdW-DF2, 0.48 eV (56%) in RPBE. Of 5 differences over 0.3 eV between those cases, r²SCAN+rVV10 had the right sign in 3, and was off by 0.45 eV (55%) on average. One reference was measured in supercritical CO₂, and one is our slope through two measured rates. No barrier of a metal precursor, or on a nitride, was checked. As a rough test of energies, one molecule's ligand exchanges in r²SCAN+rVV10 released this share of a whole cycle's measured heat, which includes the film's condensation: 72% for Al₂O₃. These checks, and any counts of repeated searches, are from calculations in our DFT code, another code. On our DFT code's structures for 81 cases, VASP's barriers and energies differed from that code's by a mean 0.016 eV in r²SCAN+rVV10 (1.4% of their mean size), by 0.009 eV or less in HSE06-D3(BJ) and RPBE (under 1%), and by 0.031 eV in rev-vdW-DF2 (3%). In the 38 quickest of 64 cases that were repeated whole, r²SCAN+rVV10's values differed by a median 0.013 eV (1%). But three of those searches ended with another path or site, and had values up to fourfold, or 1.5 eV, apart.", "In 97 random steps of this kind, searched with one potential, a second search with twice the tries found a path more than 0.1 eV lower, or one with no barrier, in 16, where barriers averaged 0.9 eV. Three slower ones hadn't ended, and neither search can find a mechanism that wasn't among its routes.", "In our DFT code, a finer k-mesh moved barriers and reaction energies by under 0.01 eV on average (under 1%), and by 0.17 eV at most.", "Energies are electronic ones, extrapolated to no smearing, with no zero-point, thermal or entropy terms and no spin–orbit coupling. They hold for this slab and coverage, and the slab's size wasn't varied for this case."], "reacting_bonds": {"site_and_mechanism": "at the grafted Ge, with the molecule's proton passed on by an OH bonded to one Si", "bonds_to_form": ["Ge112–O116", "H117–O105", "H102–H114"], "bonds_to_break": ["O116–H117", "O105–H102", "Ge112–H114"]}, "outcome": "One saddle was found on the path.", "values": [{"quantity": "barrier", "definition": "The energy of the saddle less that of the adsorbed complex. The path itself starts 0.12 eV above the latter, and no barrier between those two was calculated.", "eV": {"r²SCAN+rVV10": 1.73, "CCSD(T) on a cluster": 2.2, "HSE06-D3(BJ)": 1.89, "rev-vdW-DF2": 1.7, "RPBE": 1.88, "ωB97M-V on a cluster": 2.09}, "agreement": "The slab's 3 methods with dispersion span 0.19 eV, or 11% of r²SCAN+rVV10's value.", "zero_point_term_to_add_eV": {"r²SCAN+rVV10": -0.11}}, {"quantity": "saddle's energy from the gas", "definition": "The energy of the saddle less that of the reactants apart. It's negative where the saddle lies below the gas's level.", "eV": {"r²SCAN+rVV10": 1.0, "CCSD(T) on a cluster": 1.52, "HSE06-D3(BJ)": 1.2, "rev-vdW-DF2": 1.03, "RPBE": 1.57, "ωB97M-V on a cluster": 1.41}, "agreement": "The slab's 3 methods with dispersion agree on the sign, and span 0.20 eV, or 20% of r²SCAN+rVV10's value. RPBE, without dispersion, has the same sign as r²SCAN+rVV10.", "zero_point_term_to_add_eV": {"r²SCAN+rVV10": 0.0}}, {"quantity": "reverse barrier", "definition": "The energy of the saddle less that of the path's end.", "eV": {"r²SCAN+rVV10": 1.7, "CCSD(T) on a cluster": 2.16, "HSE06-D3(BJ)": 1.8, "rev-vdW-DF2": 1.7, "RPBE": 1.88, "ωB97M-V on a cluster": 2.03}, "agreement": "The slab's 3 methods with dispersion span 0.10 eV, or 6% of r²SCAN+rVV10's value.", "zero_point_term_to_add_eV": {"r²SCAN+rVV10": 0.03}}, {"quantity": "adsorption energy", "definition": "The energy of the adsorbed complex less that of the reactants apart. It's negative where the gas binds, before it reacts. Only places near the reacting sites were searched.", "eV": {"r²SCAN+rVV10": -0.73, "CCSD(T) on a cluster": -0.68, "HSE06-D3(BJ)": -0.69, "rev-vdW-DF2": -0.67, "RPBE": -0.31, "ωB97M-V on a cluster": -0.69}, "agreement": "The slab's 3 methods with dispersion agree on the sign, and span 0.06 eV, or 8% of r²SCAN+rVV10's value. RPBE, without dispersion, has the same sign as r²SCAN+rVV10.", "zero_point_term_to_add_eV": {"r²SCAN+rVV10": 0.11}}, {"quantity": "reaction energy", "definition": "The energy of the products apart less that of the reactants apart. It's negative where the step releases energy. The surface after was relaxed from this path's end, and may not be in its lowest form.", "eV": {"r²SCAN+rVV10": -0.62, "CCSD(T) on a cluster": -0.54, "HSE06-D3(BJ)": -0.49, "rev-vdW-DF2": -0.59, "RPBE": -0.33, "ωB97M-V on a cluster": -0.52}, "agreement": "The slab's 3 methods with dispersion agree on the sign, and span 0.13 eV, or 21% of r²SCAN+rVV10's value. RPBE, without dispersion, has the same sign as r²SCAN+rVV10.", "zero_point_term_to_add_eV": {"r²SCAN+rVV10": -0.1}}, {"quantity": "reaction energy before anything leaves", "definition": "The energy of the path's end less that of the reactants apart.", "eV": {"r²SCAN+rVV10": -0.7, "CCSD(T) on a cluster": -0.64, "HSE06-D3(BJ)": -0.6, "rev-vdW-DF2": -0.67, "RPBE": -0.3, "ωB97M-V on a cluster": -0.62}, "agreement": "The slab's 3 methods with dispersion agree on the sign, and span 0.10 eV, or 14% of r²SCAN+rVV10's value. RPBE, without dispersion, has the same sign as r²SCAN+rVV10.", "zero_point_term_to_add_eV": {"r²SCAN+rVV10": -0.03}}, {"quantity": "desorption energy of what leaves", "definition": "The energy of the products apart less that of the path's end. It includes the surface's relaxation afterwards, and no barrier to it was searched for.", "eV": {"r²SCAN+rVV10": 0.09, "CCSD(T) on a cluster": 0.1, "HSE06-D3(BJ)": 0.11, "rev-vdW-DF2": 0.08, "RPBE": -0.03, "ωB97M-V on a cluster": 0.1}, "agreement": "The slab's 3 methods with dispersion agree on the sign, and span 0.03 eV.", "zero_point_term_to_add_eV": {"r²SCAN+rVV10": -0.07}}], "rate_constants": {"about": "log₁₀ of rates in s⁻¹ over one saddle at one site, by harmonic transition-state theory. Each takes its method's energies, and r²SCAN+rVV10's quantum vibrations of the atoms that the zero-point terms cover, with those under 50 cm⁻¹ raised to that. The spread is that of the methods with dispersion. It isn't the whole error, since tunnelling, other paths, anharmonic motion and the other atoms' entropy are left out. None is given where a barrier is too low for the theory, or from a molecule that the method binds by under 3kT. They haven't been checked against measurements, and aren't rates of growth or etching.", "tables": [{"of": "From the gas over the saddle. It's for a free site and an ideal gas at 1 Torr, and holds while adsorbed molecules mostly desorb again. None is given where they would mostly fill the site.", "rates": [{"celsius": 100, "log10_per_second": {"r²SCAN+rVV10": -12.6, "CCSD(T) on a cluster": -19.6, "HSE06-D3(BJ)": -15.2, "rev-vdW-DF2": -13.0, "RPBE": -20.3, "ωB97M-V on a cluster": -18.1}, "spread_in_decades": 7.0}, {"celsius": 200, "log10_per_second": {"r²SCAN+rVV10": -10.0, "CCSD(T) on a cluster": -15.5, "HSE06-D3(BJ)": -12.1, "rev-vdW-DF2": -10.3, "RPBE": -16.1, "ωB97M-V on a cluster": -14.3}, "spread_in_decades": 5.5}, {"celsius": 300, "log10_per_second": {"r²SCAN+rVV10": -8.3, "CCSD(T) on a cluster": -12.9, "HSE06-D3(BJ)": -10.0, "rev-vdW-DF2": -8.6, "RPBE": -13.3, "ωB97M-V on a cluster": -11.9}, "spread_in_decades": 4.6}, {"celsius": 400, "log10_per_second": {"r²SCAN+rVV10": -7.1, "CCSD(T) on a cluster": -11.0, "HSE06-D3(BJ)": -8.6, "rev-vdW-DF2": -7.3, "RPBE": -11.4, "ωB97M-V on a cluster": -10.1}, "spread_in_decades": 3.9}]}, {"of": "From the adsorbed complex over the saddle. The molecule can desorb instead, so this doesn't rank gases by how readily they react.", "rates": [{"celsius": 100, "log10_per_second": {"r²SCAN+rVV10": -10.9, "CCSD(T) on a cluster": -17.3, "HSE06-D3(BJ)": -13.1, "rev-vdW-DF2": -10.6, "RPBE": -13.0, "ωB97M-V on a cluster": -15.9}, "spread_in_decades": 6.7}, {"celsius": 200, "log10_per_second": {"r²SCAN+rVV10": -6.5, "CCSD(T) on a cluster": -11.5, "HSE06-D3(BJ)": -8.2, "rev-vdW-DF2": -6.2, "RPBE": -8.1, "ωB97M-V on a cluster": -10.4}, "spread_in_decades": 5.3}, {"celsius": 300, "log10_per_second": {"r²SCAN+rVV10": -3.6, "CCSD(T) on a cluster": -7.8, "HSE06-D3(BJ)": -5.0, "rev-vdW-DF2": -3.4, "RPBE": -5.0, "ωB97M-V on a cluster": -6.8}, "spread_in_decades": 4.4}, {"celsius": 400, "log10_per_second": {"r²SCAN+rVV10": -1.6, "CCSD(T) on a cluster": -5.1, "HSE06-D3(BJ)": -2.8, "rev-vdW-DF2": -1.5, "RPBE": -2.8, "ωB97M-V on a cluster": -4.4}, "spread_in_decades": 3.6}]}]}, "notes": ["A separate search over sites and conformers found no product of this equation alone that lies more than 0.05 eV below this path's.", "HSE06-D3(BJ)'s exact exchange is on VASP's coarser grid (PRECFOCK = Fast). "], "states": {"about": "All of these are r²SCAN+rVV10's, unless a key names another method. An atom's number is its place in the cell, and a bonded neighbour is any atom within about 1.3 times the sum of the covalent radii, which at a saddle can be a mere contact. Energies count from the surface before the step, with any arriving gas far away. An imaginary wavenumber is from DFT's curvature along a direction that the optimiser's model gave, so its size is roughly a lower limit. Stiff vibrations are the harmonic ones above 1300 cm⁻¹, of the atoms around the reacting bonds alone. A slab's gap and edges are those of the whole thin slab at its k-points, surface states and underside included, so they aren't the material's own. Where a molecule has no bound empty level, its LUMO is a state of its box. The dipole is the whole cell's, and is positive where its positive end is on top. Bader's charges are from VASP's smooth valence density, in basins that critic2 found, and in tests lay up to 0.23 e from those of our DFT code (about 6% of Si's, and 10% of H's). ", "in_order": [{"state": "the surface before the step", "is": "a minimum", "lengths_Å": {"H102–H114": 3.67, "O105–H102": 0.97, "Ge112–H114": 1.52}, "stiff_vibrations_per_cm": [2152, 2172, 2184, 3758], "bonded_neighbours_Å": {"H102": "O105 0.97", "O105": "H102 0.97, Si81 1.62", "Ge112": "H114 1.52, H115 1.52, H113 1.53, O98 1.80", "H114": "Ge112 1.52"}, "bader_charges_e": {"H102": 0.69, "O105": -1.49, "Ge112": 1.58, "H114": -0.3}, "gap_eV": {"r²SCAN+rVV10": 6.47, "HSE06-D3(BJ)": 7.42}, "band_edges_from_the_vacuum_eV": {"r²SCAN+rVV10": {"highest_filled": -7.93, "lowest_empty": -1.46}, "HSE06-D3(BJ)": {"highest_filled": -8.71, "lowest_empty": -1.28}}, "dipole_e_Å": 0.1}, {"state": "the arriving gas", "is": "a molecule of H₂O", "lengths_Å": {"O116–H117": 0.96}, "stiff_vibrations_per_cm": [1629, 3778, 3882], "bonded_neighbours_Å": {"O116": "H117 0.96, H118 0.96", "H117": "O116 0.96"}, "bader_charges_e": {"O116": -1.25, "H117": 0.62}, "homo_lumo_gap_eV": {"r²SCAN+rVV10": 7.19, "HSE06-D3(BJ)": 7.95}}, {"state": "the adsorbed complex", "is": "a minimum off the path, the lowest that was found with the gas whole, which may lie at another site", "energy_eV": -0.73, "lengths_Å": {"O116–H117": 0.98, "O116–H109": 1.65, "H117–O98": 1.78}, "stiff_vibrations_per_cm": [1652, 2161, 2181, 2202, 3510, 3779, 3788], "bonded_neighbours_Å": {"O98": "Si74 1.62, Ge112 1.82", "H109": "O106 1.00", "O116": "H118 0.96, H117 0.98", "H117": "O116 0.98"}, "bader_charges_e": {"O98": -1.47, "H109": 0.69, "O116": -1.32, "H117": 0.67, "sum over the atoms from the gas": 0.01}, "gap_eV": {"r²SCAN+rVV10": 6.37, "HSE06-D3(BJ)": 7.54}, "dipole_e_Å": 0.03}, {"state": "the path's start", "is": "a minimum", "energy_eV": -0.61, "lengths_Å": {"Ge112–O116": 3.15, "H117–O105": 3.08, "H102–H114": 3.55, "O116–H117": 0.96, "O105–H102": 0.98, "Ge112–H114": 1.52}}, {"state": "the saddle", "is": "a saddle", "energy_eV": 1.0, "lengths_Å": {"Ge112–O116": 1.93, "H117–O105": 1.35, "H102–H114": 0.97, "O116–H117": 1.08, "O105–H102": 1.25, "Ge112–H114": 1.88}, "angles_deg": {"H117–O116–Ge112": 109, "H114–Ge112–O116": 78, "O116–H117–O105": 161, "H102–O105–H117": 78, "O105–H102–H114": 164, "Ge112–H114–H102": 116}, "imaginary_wavenumber_per_cm": 975, "stiff_vibrations_per_cm": [1429, 1745, 1781, 2045, 2076, 2142, 3390], "bonded_neighbours_Å": {"H102": "H114 0.97, O105 1.25", "O105": "H102 1.25, Si81 1.61", "Ge112": "H113 1.52, H115 1.54, H114 1.88, O98 1.81, O116 1.93", "H114": "H102 0.97, Ge112 1.88", "O116": "H118 0.99, H117 1.08, Ge112 1.93", "H117": "O116 1.08"}, "bader_charges_e": {"H102": 0.42, "O105": -1.43, "Ge112": 1.84, "H114": -0.39, "O116": -1.32, "H117": 0.69}, "gap_eV": {"r²SCAN+rVV10": 5.3, "HSE06-D3(BJ)": 6.05}, "dipole_e_Å": 0.04}, {"state": "the path's end", "is": "a minimum", "energy_eV": -0.7, "lengths_Å": {"Ge112–O116": 1.78, "H117–O105": 0.98, "H102–H114": 0.75, "O116–H117": 1.69, "O105–H102": 2.6, "Ge112–H114": 3.68}, "stiff_vibrations_per_cm": [2163, 2216, 3331, 3549, 4301], "bonded_neighbours_Å": {"H102": "H114 0.75", "O105": "H117 0.98, Si81 1.60", "Ge112": "H113 1.51, H115 1.52, O116 1.78, O98 1.79", "H114": "H102 0.75", "O116": "H118 0.98, Ge112 1.78", "H117": "O105 0.98"}, "bader_charges_e": {"H102": 0.01, "O105": -1.54, "Ge112": 1.88, "H114": -0.01, "O116": -1.3, "H117": 0.73}, "gap_eV": {"r²SCAN+rVV10": 6.5, "HSE06-D3(BJ)": 7.62}, "dipole_e_Å": 0.1}, {"state": "the surface after the step", "is": "a minimum", "lengths_Å": {"Ge112–O116": 1.77, "H117–O105": 0.98, "O116–H117": 1.7}, "stiff_vibrations_per_cm": [2163, 2216, 3356, 3546], "bonded_neighbours_Å": {"O105": "H117 0.98, Si81 1.60", "Ge112": "H113 1.51, H115 1.52, O116 1.77, O98 1.79", "O116": "H118 0.98, Ge112 1.77", "H117": "O105 0.98"}, "bader_charges_e": {"O105": -1.54, "Ge112": 1.88, "O116": -1.3, "H117": 0.72}, "gap_eV": {"r²SCAN+rVV10": 6.42, "HSE06-D3(BJ)": 7.53}, "band_edges_from_the_vacuum_eV": {"r²SCAN+rVV10": {"highest_filled": -7.86, "lowest_empty": -1.43}, "HSE06-D3(BJ)": {"highest_filled": -8.79, "lowest_empty": -1.26}}, "dipole_e_Å": 0.05}, {"state": "the leaving gas", "is": "a molecule of H₂", "lengths_Å": {"H102–H114": 0.74}, "stiff_vibrations_per_cm": [4380], "bonded_neighbours_Å": {"H102": "H114 0.74", "H114": "H102 0.74"}, "bader_charges_e": {"H102": 0.0, "H114": 0.0}, "homo_lumo_gap_eV": {"r²SCAN+rVV10": 10.85, "HSE06-D3(BJ)": 11.46}}]}, "structures": {"about": "Positions in Å of the reacting groups and the atoms that hold them, with the vacuum along +z. The slab is periodic in its plane, so two bonded atoms may be printed a cell apart. The minima and saddles are r²SCAN+rVV10's.", "the path's start": "Si81 5.07 12.32 12.84; O98 1.24 11.33 13.83; H102 4.34 11.06 14.60; O105 4.99 11.73 14.32; Ge112 0.50 10.69 15.34; H113 -0.92 11.25 15.34; H114 1.33 11.27 16.47; H115 0.51 9.17 15.29; O116 3.49 9.71 15.29; H117 3.77 9.64 16.21; H118 4.00 9.01 14.83", "the saddle": "Si81 5.08 12.37 12.84; O98 1.31 11.21 13.88; H102 3.79 12.12 14.88; O105 4.87 11.81 14.33; Ge112 2.03 10.46 15.35; H113 1.50 10.95 16.69; H114 2.94 12.10 15.37; H115 1.57 9.00 15.14; O116 3.87 9.88 15.34; H117 4.48 10.63 14.87; H118 4.07 9.03 14.89", "the path's end": "Si81 5.11 12.33 12.84; O98 1.29 11.14 13.89; H102 3.35 13.28 15.58; O105 5.06 11.76 14.34; Ge112 1.67 10.13 15.32; H113 1.38 11.01 16.52; H114 2.88 13.52 16.11; H115 0.94 8.80 15.21; O116 3.43 9.88 15.30; H117 4.42 11.08 14.66; H118 3.75 9.10 14.81"}, "run_times": ["search for the lowest product with the learned potential PET-MAD and D3(BJ), 2 runs (118 to 120 atoms): 404 to 522 s each on 16 vCPUs (AMD EPYC, Intel Xeon).", "first guesses at the step's saddles with the learned potential PET-MAD and D3(BJ), 2 runs (118 to 120 atoms): 502 to 547 s each on 16 vCPUs (AMD EPYC).", "relaxations with a learned potential, and not DFT, 3 runs (115 to 118 atoms): 25 to 64 s each on one shared H100.", "checks of the proposed structures with the learned potential PET-MAD and D3(BJ), 3 runs (118 to 120 atoms): 26 to 153 s each on 8 vCPUs (AMD EPYC, Intel Xeon).", "search for the step's paths with the learned potential PET-MAD and D3(BJ) (118 atoms): 3,494 s on 16 vCPUs (AMD EPYC).", "searches for saddles and their ends with a learned potential, and not DFT, 3 runs (118 atoms): 36 to 125 s each on one shared H100.", "single points of a molecule or a capped cluster in HSE06-D3(BJ), ωB97M-V, r²SCAN+rVV10, in a triple-zeta basis, in PySCF, 7 runs (2 to 15 atoms): 4 to 81 s each on 8 vCPUs (AMD EPYC).", "CCSD(T) of a molecule or a capped cluster in a triple-zeta basis, with MP2 in a quadruple-zeta one, in PySCF, 7 runs (2 to 15 atoms): 3 to 215 s each on 8 vCPUs (AMD EPYC)."]}